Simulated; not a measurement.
{"formula": "KAuF6", "space_group": "R-3m", "property": "surface energy and band edges", "of": {"face": "(0 1 -1 2)", "termination": "F, with 2 F at 1.10 Å beneath it as cut"}, "method": {"name": "r²SCAN on a slab, with HSE06 for the band edges that are marked so", "program": "dft", "known_error": "In our tests on ten faces, ionisation energies were on average 0.4 eV off in HSE06 and 0.8 in r²SCAN, and up to 1.1 and 1.7 too low (MgO), and seven faces' affinities 0.3 and 0.4 eV off on average, and up to 0.9 and 1.2; the surface energy is untested."}, "notes": ["The band edges are the crystal's own, and leave out the face's states in the gap.", "The cut isn't flat, but goes round some atoms.", "The cut breaks 21.0 K–F (2.86 to 2.90 Å) bonds per nm², for the two new faces together.", "The slab is bare and stoichiometric. A learned potential (PET-OMat) chose its cut and starting positions, from which r²SCAN relaxed it, with its middle held. A reconstruction may have been missed.", "The values leave out spin–orbit coupling.", "The remaining notes are on the crystal's structure and ground state.", "A real form can lie above another if it is made at high pressure or temperature. DFT can also misrank two forms, as r²SCAN puts rutile above anatase, and hcp Co above bcc.", "In our tests on compounds of Rh, Ir, Pd, Pt or Au with oxygen or a halogen, the gap in r²SCAN was typically 30 to 50% narrower than HSE06's, which may itself be too wide."], "caution": "The crystal's structure or ground state is in some doubt; see the notes after the results.", "values": {"surface_energy_J_per_m2": 0.18, "ionisation_energy_eV": 9.43, "electron_affinity_eV": 6.72, "ionisation_energy_hse06_eV": 10.69, "electron_affinity_hse06_eV": 6.34, "gap_at_face_eV": 2.46, "filled_surface_states_above_valence_top_eV": 0.25, "tensile_surface_stress_averaged_over_directions_N_per_m": 0.3, "outer_atoms_move_out_from_slab_middle_A": {"F": -0.02}}, "structure": {"cell": {"a": 7.596, "c": 7.254}, "sites": [["K", "3a", 0, 0, 0], ["Au", "3b", 0, 0, 0.5], ["F", "18h", 0.1157, 0.8843, 0.659]], "relaxed_in": "r²SCAN", "starting_structure": "a measured one from the Crystallography Open Database", "slab": {"atoms": 48, "thickness_A": 19.1, "surface_cell": {"a": 5.01, "b": 7.6, "gamma": 90.0}}}, "ground_state": {"method": "r²SCAN", "program": "dft", "energy_above_hull_meV_per_atom": 6, "magnetic_order": "none"}, "notes_on_the_results": {"notes": ["The remaining notes are on the crystal's structure and ground state.", "The crystal lies 6 meV per atom above another structure of this formula, one from our own calculations in space group R-3."]}, "run_times": {"this_property": ["The learned potential PET-OMat, first guess at the structure, which DFT may not use (8 atoms): 8 s on 4 vCPUs (AMD EPYC).", "The learned potential PET-OMat, screening and relaxations of candidate slabs, 3 runs (at most 128 atoms): from 63 s (1 face) to 6.0 min (13 faces) on 16 vCPUs, summing to 9.3 min.", "r²SCAN relaxation in a fixed cell, 6 runs (cell with vacuum): from 11 s (24 atoms, 12 k-points, 5 steps) to 34 s (64 atoms, 9 k-points, 4 steps) on 16 vCPUs, summing to 2.3 min.", "r²SCAN single point, 8 runs: from 8 s (8 atoms, 112 k-points) to 50 s (32 atoms, 6 k-points, cell with vacuum) on 4 vCPUs (Intel Xeon), summing to 3.3 min.", "r²SCAN single point, 4 runs (cell with vacuum): from 15 s (40 atoms, 9 k-points) to 32 s (48 atoms, 12 k-points) on 16 vCPUs, summing to 82 s.", "r²SCAN single point with band energies, 3 runs (cell with vacuum): from 41 s (40 atoms, 16 k-points, bands at 29 k-points) to 50 s (64 atoms, 9 k-points, bands at 16 k-points) on 16 vCPUs (Intel Xeon), summing to 2.2 min.", "r²SCAN single point with band energies, 2 runs (8 atoms, bands at 1 k-point): 6 s (5×5×5 k-mesh) and 9 s (4×4×4 k-mesh) on 4 vCPUs (Intel Xeon).", "HSE06 single point with band energies (8 atoms, 5×5×5 k-mesh, bands at 2 k-points): 22 s on 16 vCPUs (Intel Xeon).", "HSE06 single point, 3 runs (cell with vacuum): from 17 s (24 atoms, 6 k-points) to 64 s (40 atoms, 4 k-points) on 16 vCPUs (Intel Xeon), summing to 1.9 min.", "Together these used 4.9 vCPU-hours.", "These runs were for 3 cuts of its faces together."]}}